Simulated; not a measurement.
{"formula": "BiV3O9", "space_group": "C222_1", "property": "phonon spectrum", "method": {"name": "harmonic phonons by finite displacements in r²SCAN", "program": "Our DFT code for the forces and phonopy 4.13 for the interpolation, with our own scripts for the force constants and sums", "known_error": "In our tests of r²SCAN, 11 of 136 crystals with a measured structure had an imaginary mode, and in 7 crystals whose lowest mode was at 20i to 73i cm⁻¹, VASP's lay within 9 cm⁻¹ of it."}, "notes": ["The force constants are from frozen waves at 6 distinct wavevectors, on a superlattice that is at least 14 Å across.", "The LO–TO splitting is from Born charges and ε∞ found by perturbation theory in our DFT code with r²SCAN.", "The optical frequencies at Γ are without the shift of the longitudinal modes.", "The zone's boundary is listed only where a wave doubles the cell.", "The dispersion's lines are in the reciprocal axes of the conventional cell, and run from Γ up to the wave that doubles the primitive cell. A point with * is interpolated, which is least sure for the lowest branches, and can make a real mode imaginary. At ζ = 0 the longitudinal modes have their shift for that direction.", "A negative frequency is an imaginary one.", "Wavevectors q are in the reciprocal axes of the conventional cell. After ≡ comes the shortest equivalent one.", "The vibrations are calculated without spin–orbit coupling, which can shift them with such heavy atoms.", "The remaining notes are on the crystal's structure and ground state.", "With spin–orbit coupling a gap in r²SCAN is usually too narrow, so it needn't be nearer the real one than the gap without."], "caution": "Some of these results are doubtful; see the notes after them.", "structure": {"cell": {"a": 8.997, "b": 11.779, "c": 7.521}, "sites": [["Bi", "4a", 0.1235, 0, 0], ["V", "4a", 0.7429, 0, 0], ["V", "8c", 0.0279, 0.3239, 0.468], ["O", "4b", 0, 0.3719, 0.25], ["O", "8c", 0.0147, 0.186, 0.4767], ["O", "8c", 0.1265, 0.3884, 0.9262], ["O", "8c", 0.1513, 0.0259, 0.6783], ["O", "8c", 0.1939, 0.3729, 0.5366]], "relaxed_in": "r²SCAN", "starting_structure": "a calculated one from the Alexandria database"}, "values": {"has_imaginary_modes": true, "most_imaginary_frequency_cm-1": -55, "most_imaginary_at": "q = (1, 0, 0) ≡ (0, 1, 0)", "highest_frequency_cm-1": 1044, "optical_frequencies_at_gamma_cm-1": [-44, -15, 31, 39, 54, 59, 65, 68, 73, 86, 92, 94, 100, 104, 106, 113, 118, 130, 133, 147, 153, 179, 190, 192, 201, 206, 218, 219, 219, 224, 240, 242, 246, 260, 261, 270, 274, 301, 304, 309, 310, 334, 334, 335, 339, 346, 350, 356, 369, 376, 386, 531, 531, 561, 590, 602, 632, 676, 732, 743, 770, 798, 812, 825, 851, 857, 867, 888, 903, 913, 914, 968, 971, 979, 990], "highest_longitudinal_frequency_at_gamma_cm-1": 1040, "frequencies_at_zone_boundary_cm-1": {"q = (1, 0, 0) ≡ (0, 1, 0)": [-55, -7, 28, 53, 58, 60, 61, 63, 66, 77, 77, 82, 86, 89, 94, 103, 107, 116, 121, 127, 155, 159, 164, 171, 175, 187, 188, 196, 225, 232, 237, 237, 246, 256, 256, 257, 268, 268, 272, 284, 295, 295, 299, 300, 325, 328, 328, 333, 339, 353, 364, 365, 374, 388, 525, 528, 562, 593, 599, 633, 677, 738, 740, 779, 784, 806, 822, 823, 887, 900, 915, 918, 946, 952, 961, 970, 990, 1044], "q = (1/2, 1/2, 0)": [-44, -22, 39, 42, 47, 50, 52, 56, 65, 77, 78, 87, 87, 92, 92, 97, 107, 112, 125, 128, 131, 140, 166, 167, 180, 182, 194, 210, 211, 219, 232, 234, 241, 244, 248, 251, 264, 265, 271, 281, 289, 299, 304, 307, 329, 329, 334, 335, 348, 363, 364, 367, 378, 379, 529, 531, 562, 591, 603, 632, 677, 730, 757, 762, 797, 804, 824, 838, 878, 888, 906, 917, 941, 944, 976, 976, 987, 1025], "q = (0, 0, 1/2)": [27, 27, 33, 33, 43, 43, 60, 60, 71, 71, 84, 84, 88, 88, 93, 93, 115, 115, 129, 129, 148, 148, 170, 170, 173, 173, 201, 201, 211, 211, 216, 216, 238, 238, 256, 256, 262, 262, 280, 280, 302, 302, 318, 318, 330, 330, 337, 337, 341, 341, 353, 353, 384, 384, 533, 533, 572, 572, 617, 617, 704, 704, 749, 749, 812, 812, 861, 861, 878, 878, 910, 910, 935, 935, 974, 974, 989, 989], "q = (1/2, 1/2, 1/2)": [31, 31, 48, 48, 54, 54, 67, 67, 79, 79, 85, 85, 93, 93, 99, 99, 112, 112, 130, 130, 160, 160, 165, 165, 181, 181, 204, 204, 216, 216, 235, 235, 245, 245, 254, 254, 270, 270, 280, 280, 294, 294, 310, 310, 325, 325, 334, 334, 340, 340, 360, 360, 382, 382, 531, 531, 574, 574, 617, 617, 700, 700, 748, 748, 803, 803, 860, 860, 878, 878, 909, 909, 950, 950, 983, 983, 995, 995], "q = (1, 0, 1/2) ≡ (0, 1, 1/2)": [44, 44, 48, 48, 55, 55, 66, 66, 73, 73, 84, 84, 99, 99, 101, 101, 117, 117, 146, 146, 155, 155, 165, 165, 191, 191, 201, 201, 235, 235, 240, 240, 245, 245, 256, 256, 274, 274, 279, 279, 296, 296, 305, 305, 322, 322, 334, 334, 339, 339, 360, 360, 374, 374, 528, 528, 575, 575, 615, 615, 697, 697, 753, 753, 794, 794, 852, 852, 893, 893, 915, 915, 946, 946, 974, 974, 1013, 1013]}, "dispersion_cm-1": {"(ζ, 0, 0)": {"ζ = 0": [-44, -15, 0, 0, 0, 31, 39, 54, 59, 65, 68, 73, 87, 92, 100, 101, 104, 106, 113, 130, 131, 133, 147, 179, 189, 190, 192, 204, 215, 218, 219, 224, 230, 240, 242, 245, 260, 261, 270, 278, 301, 304, 310, 310, 334, 334, 335, 344, 346, 350, 356, 370, 375, 388, 531, 531, 561, 590, 602, 632, 676, 732, 761, 770, 798, 812, 825, 857, 867, 888, 901, 908, 914, 968, 971, 975, 990, 1003], "ζ = 1/2*": [-46, -23, 30, 31, 49, 54, 58, 62, 62, 70, 75, 82, 90, 92, 98, 100, 103, 108, 125, 127, 146, 154, 159, 172, 174, 180, 203, 214, 215, 218, 225, 233, 235, 240, 244, 248, 264, 266, 271, 282, 294, 301, 302, 308, 328, 330, 334, 335, 350, 354, 364, 372, 376, 379, 527, 532, 562, 591, 601, 632, 677, 734, 756, 764, 798, 804, 824, 846, 874, 894, 906, 914, 931, 963, 967, 971, 983, 1024], "ζ = 1": [-55, -7, 28, 53, 58, 60, 61, 63, 66, 77, 77, 82, 86, 89, 94, 103, 107, 116, 121, 127, 155, 159, 164, 171, 175, 187, 188, 196, 225, 232, 237, 237, 246, 256, 256, 257, 268, 268, 272, 284, 295, 295, 299, 300, 325, 328, 328, 333, 339, 353, 364, 365, 374, 388, 525, 528, 562, 593, 599, 633, 677, 738, 740, 779, 784, 806, 822, 823, 887, 900, 915, 918, 946, 952, 961, 970, 990, 1044]}, "(0, ζ, 0)": {"ζ = 0": [-44, -10, 0, 0, 0, 31, 39, 54, 59, 65, 68, 81, 87, 92, 94, 104, 106, 108, 118, 130, 130, 147, 153, 163, 179, 192, 195, 201, 206, 218, 219, 219, 232, 240, 243, 245, 260, 261, 273, 274, 304, 308, 309, 310, 334, 334, 339, 342, 346, 350, 356, 369, 375, 386, 531, 533, 561, 590, 602, 638, 676, 743, 749, 770, 798, 812, 825, 851, 857, 888, 903, 913, 914, 936, 971, 979, 990, 1040], "ζ = 1/2*": [-49, -12, 16, 40, 42, 50, 56, 56, 64, 70, 75, 78, 88, 90, 96, 102, 104, 113, 122, 125, 140, 150, 164, 169, 175, 187, 191, 202, 208, 220, 232, 237, 239, 245, 248, 248, 265, 270, 274, 281, 286, 299, 305, 312, 327, 333, 334, 337, 337, 358, 368, 368, 368, 389, 528, 531, 562, 591, 600, 636, 675, 740, 742, 776, 792, 807, 824, 835, 870, 892, 915, 917, 929, 940, 976, 978, 981, 1042], "ζ = 1": [-55, -7, 28, 53, 58, 60, 61, 63, 66, 77, 77, 82, 86, 89, 94, 103, 107, 116, 121, 127, 155, 159, 164, 171, 175, 187, 188, 196, 225, 232, 237, 237, 246, 256, 256, 257, 268, 268, 272, 284, 295, 295, 299, 300, 325, 328, 328, 333, 339, 353, 364, 365, 374, 388, 525, 528, 562, 593, 599, 633, 677, 738, 740, 779, 784, 806, 822, 823, 887, 900, 915, 918, 946, 952, 961, 970, 990, 1044]}, "(0, 0, ζ)": {"ζ = 0": [-15, 0, 0, 0, 30, 39, 54, 59, 63, 65, 73, 84, 92, 94, 99, 100, 106, 113, 118, 124, 133, 143, 147, 153, 179, 190, 193, 201, 206, 219, 219, 224, 225, 242, 245, 248, 260, 264, 270, 274, 301, 305, 309, 310, 334, 335, 337, 339, 346, 350, 356, 369, 376, 386, 531, 531, 561, 590, 605, 632, 692, 732, 743, 770, 812, 825, 851, 857, 867, 870, 903, 913, 914, 939, 968, 979, 990, 994], "ζ = 1/4*": [7, 22, 30, 38, 41, 41, 51, 56, 66, 73, 81, 82, 89, 91, 95, 98, 113, 114, 125, 127, 141, 146, 153, 156, 178, 182, 195, 204, 206, 214, 215, 223, 232, 242, 248, 254, 259, 267, 271, 279, 300, 307, 310, 313, 329, 333, 338, 338, 344, 348, 352, 364, 380, 385, 531, 532, 564, 584, 608, 628, 696, 718, 747, 760, 812, 816, 858, 865, 867, 875, 911, 912, 916, 940, 968, 982, 985, 994], "ζ = 1/2": [27, 27, 33, 33, 43, 43, 60, 60, 71, 71, 84, 84, 88, 88, 93, 93, 115, 115, 129, 129, 148, 148, 170, 170, 173, 173, 201, 201, 211, 211, 216, 216, 238, 238, 256, 256, 262, 262, 280, 280, 302, 302, 318, 318, 330, 330, 337, 337, 341, 341, 353, 353, 384, 384, 533, 533, 572, 572, 617, 617, 704, 704, 749, 749, 812, 812, 861, 861, 878, 878, 910, 910, 935, 935, 974, 974, 989, 989]}}, "density_of_states": {"bin_width_cm-1": 100, "percent_of_modes": [19, 15, 19, 16, 0, 5, 4, 5, 7, 9, 1], "percent_imaginary": 0.8}, "mean_frequency_cm-1": null, "zero_point_energy_meV_per_atom": null, "vibrational_entropy_J_per_K_mol_atoms": null, "isochoric_heat_capacity_J_per_K_mol_atoms": null}, "ground_state": {"method": "r²SCAN", "program": "our DFT code", "energy_above_hull_meV_per_atom": 45, "magnetic_order": "none"}, "notes_on_the_results": {"notes": ["There are imaginary modes at 3 of the 6 wavevectors that were calculated. The lowest calculated mode is 55i cm⁻¹ at the zone-boundary point q = (1, 0, 0) ≡ (0, 1, 0). It has 36% of its kinetic energy on Bi, 36% on O and 29% on V. O moves furthest. So the crystal would distort at 0 K, unless zero-point motion prevents it. Heat can make such a structure stable, which harmonic phonons can't show.", "The sums over the modes don't count as values, since they need every mode to be real. With every imaginary mode, which is 0.8% of all, taken as a real one of the same size, the sums over the zone give a mean frequency of 381 cm⁻¹, a zero-point energy of 70.8 meV per atom, and at 298 K an entropy of 23.8 and a heat capacity of 18.4 J/(K·mol of atoms). The lowest gap in the spectrum runs from 389 to 525 cm⁻¹.", "The remaining notes are on the crystal's structure and ground state.", "Without spin–orbit coupling, a wide gap in r²SCAN of an oxide of Bi is typically within about 10% of the measured edge of absorption."]}, "run_times": {"this_property": ["Our DFT code, r²SCAN single point (26 atoms, 4×4×4 k-mesh): 53 s on 4 vCPUs (Intel Xeon).", "Our DFT code, r²SCAN single point, 181 runs: from 9 s (26 atoms, 4×4×4 k-mesh) to 2.8 min (52 atoms, 32 k-points) on 16 vCPUs, summing to 3.5 h.", "Our DFT code, r²SCAN DFPT permittivity and Born charges with their ground state (26 atoms, 36 k-points, further k-points of its own for the field's response): 4 s on one H100 GPU.", "phonopy, phonon spectrum and thermal properties from given force constants (26 atoms): 9 s on 4 vCPUs (AMD EPYC).", "phonopy, phonon density of states from given force constants (26 atoms): 4 s on 4 vCPUs (AMD EPYC).", "phonopy, phonon dispersion from given force constants (26 atoms): 4 s on 4 vCPUs (AMD EPYC).", "Together these used 55 vCPU-hours and 4 s of an H100."]}}